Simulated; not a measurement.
{"conductor": "Ir (fcc)", "boundary": "Σ7 (321)[-111] symmetric tilt boundary", "disorientation_deg": 38.2, "guest": "Zn", "series": ["The resistance that guests add to the Σ7 (321)[-111] symmetric tilt boundary of Ir (fcc)", "The resistance that Zn adds to conductors' grain boundaries"], "method": "Landauer transmission at zero bias between two semi-infinite perfect crystals, from plane-wave PAW DFT in our DFT code, in r²SCAN, PBEsol, LAK (the meta-GGA of Lebeda, Aschebrock and Kümmel) and PBEsol+SOC (with spin–orbit coupling), all on one structure. The junction's potential comes from a slab of 94 atoms, with about 15 Å or more of each crystal, k-points that span 38 Å or more, a Gaussian smearing of 0.1 eV and no search for lower electronic states. Each crystal's potential comes from a bulk run of its own. The plane waves fade out smoothly around 570 eV in r²SCAN, 330 eV in PBEsol, 570 eV in LAK and 330 eV in PBEsol+SOC. The conductance per area, G, is averaged over the electrons' energies at 300 K, with the atoms at rest, and is summed over 563 inequivalent k-points in r²SCAN, which the program refined. With G₁ and G₂ the perfect crystals' ballistic conductances, the specific resistance is 1/G − (1/G₁ + 1/G₂)/2, a formula that takes the arriving electrons' directions to be randomised. 1 fΩ m² is 10⁻¹⁵ Ω m². Those sizes and methods are of the cell with 3.62 guests per nm². The clean boundary has the same cutoffs, in its own repeat.", "structure_found_by": "The clean boundary is flat, ordered and at 0 K. 1,725 trials on interatomic potentials, ranked by the learned potential PET-MAD, proposed its forms. r²SCAN relaxed the best in a periodic bicrystal, whose boundaries are about 13 Å apart, and this is the lowest that ended soundly, or the simplest that ties with it. It was then set between two perfect crystals at r²SCAN's lattice, which were held at the offset of that bicrystal's grains, and r²SCAN relaxed the 19 Å between them again, in a slab with about 7 Å or more of each. At 1.21 guests per nm², a learned potential proposed the guest's sites, r²SCAN relaxed 7 of them, and the lowest sound one was taken. Each denser cell starts from that site in a smaller repeat, with no new search, so it needn't be the lowest form at its coverage, and whether it would form wasn't calculated. Every cell was relaxed as a bicrystal with guests at one of its two boundaries, whose grains could part and slide, and then between perfect crystals as the clean one was. The guests are an ordered array, and not a random one. The dilute guest had no moment over 0.1 μB, so no cell has spin.", "tests": "On 15 ordered grain boundaries in 11 conductors, 25 Å of each crystal in the slab changed the resistance by at most 0.5%. Relaxing a region about 10 Å thicker around each of those boundaries changed its resistance by at most 2%. As a second code, SIESTA with TBtrans repeated 200 of our smaller ordered boundaries in PBEsol, on the same structures and by the same formula. Of those, 95 had a guest, and 183 were drawn at random. It gave no result on 2 more. Our DFT code's whole resistance differed from SIESTA's by a median 1.3%, and by at most 20%. In seven null tests, in which the guest was the host's own atom in a shaken supercell, the resistance came within 1.5% of the clean boundary's, and our margin for a real change is twice that. Without the refined run, what the guests add in the main method moved by a median 0.2% of the clean boundary's resistance, and by at most 3%, in 51 cells of 19 cases. A null test at copper's coherent twin was then 3.6% off, so without that run the margin is 7% at a boundary that reflects under a tenth.", "lab_check": "We found no usable measurement of what a known amount of an impurity adds to a boundary's resistance. On elemental metals' clean boundaries this method missed its lab check, as in earlier studies, since real polycrystals resisted up to several times as much.", "the_dilute_site": {"about": "In r²SCAN, PBEsol and RPBE, on r²SCAN's structures, scaled to each method's lattice, at a fixed length and at 0 K. A negative energy favours the boundary over the guest's lowest site in the bulk. In 20 tests, twice the area moved such an energy by about 0.04 eV on average (3 to 6% of the mean size), and by 0.2 eV at most. The lab check above isn't of these energies.", "sort": "in place of Ir", "distance_from_the_boundary's_plane_A": 0.85, "segregation_energy_eV": {"r²SCAN": -0.14, "PBEsol": -0.2, "RPBE": -0.17}}, "by_coverage": [{"guests_per_nm2": 1.21, "guests'_spacing_along_their_rows_and_between_those_A": [8.6, 9.6], "doubts": ["Some of these results are doubtful; see the notes after them."], "results": {"r²SCAN": {"specific_resistance_fOhm_m2": 0.761, "conductance_per_fOhm_m2": 0.7937, "perfect_crystal's_ballistic_conductance_per_fOhm_m2": 2.0, "percent_of_channels_reflected": 60.4, "program's_estimate_of_the_k_sum's_error_in_the_conductance_percent": 1.0}, "PBEsol": {"specific_resistance_fOhm_m2": 0.729, "conductance_per_fOhm_m2": 0.8165, "perfect_crystal's_ballistic_conductance_per_fOhm_m2": 2.02, "percent_of_channels_reflected": 59.6, "program's_estimate_of_the_k_sum's_error_in_the_conductance_percent": 0.9}, "LAK": {"specific_resistance_fOhm_m2": 0.817, "conductance_per_fOhm_m2": 0.7549, "perfect_crystal's_ballistic_conductance_per_fOhm_m2": 1.97, "percent_of_channels_reflected": 61.7, "program's_estimate_of_the_k_sum's_error_in_the_conductance_percent": 0.9}, "PBEsol+SOC": {"specific_resistance_fOhm_m2": 0.759, "conductance_per_fOhm_m2": 0.7802, "perfect_crystal's_ballistic_conductance_per_fOhm_m2": 1.91, "percent_of_channels_reflected": 59.2, "program's_estimate_of_the_k_sum's_error_in_the_conductance_percent": 0.9}}, "clean_boundary's_specific_resistance_fOhm_m2": {"r²SCAN": 0.755, "PBEsol": 0.724, "LAK": 0.816, "PBEsol+SOC": 0.743}, "added_resistance_fOhm_m2": {"r²SCAN": 0.006, "PBEsol": 0.006, "LAK": 0.001, "PBEsol+SOC": 0.016}, "added_as_percent_of_the_clean": {"r²SCAN": 1, "PBEsol": 1, "LAK": 0, "PBEsol+SOC": 2}, "agreement": "The change is within our margin of 3% in every method.", "in_r²SCAN": {"guest's_neighbours_within_1.25_times_its_shortest_bonds_A": {"Ir": [2.51, 2.54, 2.58, 2.65, 2.65, 2.8, 2.85, 2.86, 2.99, 3.02]}, "widening_over_the_clean_boundary_A": 0.0, "grains'_slide_from_the_start_A": 0.04, "largest_change_in_a_distance_under_3.5_A_from_the_start_A": 0.02, "guest's_Bader_charge_e": 0.65}, "notes_on_the_results": {"doubts": ["In r²SCAN and PBEsol and LAK and PBEsol+SOC this cell or the clean one lacks the second, refined self-consistent run, so their difference is less sure."]}}, {"guests_per_nm2": 3.62, "guests'_spacing_along_their_rows_and_between_those_A": [4.7, 5.9], "doubts": ["Some of these results are doubtful; see the notes after them."], "results": {"r²SCAN": {"specific_resistance_fOhm_m2": 0.79, "conductance_per_fOhm_m2": 0.7757, "perfect_crystal's_ballistic_conductance_per_fOhm_m2": 2.0, "percent_of_channels_reflected": 61.3, "program's_estimate_of_the_k_sum's_error_in_the_conductance_percent": 0.9}, "PBEsol": {"specific_resistance_fOhm_m2": 0.768, "conductance_per_fOhm_m2": 0.7908, "perfect_crystal's_ballistic_conductance_per_fOhm_m2": 2.02, "percent_of_channels_reflected": 60.8, "program's_estimate_of_the_k_sum's_error_in_the_conductance_percent": 0.9}, "LAK": {"specific_resistance_fOhm_m2": 0.836, "conductance_per_fOhm_m2": 0.745, "perfect_crystal's_ballistic_conductance_per_fOhm_m2": 1.97, "percent_of_channels_reflected": 62.2, "program's_estimate_of_the_k_sum's_error_in_the_conductance_percent": 0.9}, "PBEsol+SOC": {"specific_resistance_fOhm_m2": 0.804, "conductance_per_fOhm_m2": 0.7531, "perfect_crystal's_ballistic_conductance_per_fOhm_m2": 1.91, "percent_of_channels_reflected": 60.6, "program's_estimate_of_the_k_sum's_error_in_the_conductance_percent": 0.9}}, "clean_boundary's_specific_resistance_fOhm_m2": {"r²SCAN": 0.755, "PBEsol": 0.724, "LAK": 0.816, "PBEsol+SOC": 0.743}, "added_resistance_fOhm_m2": {"r²SCAN": 0.035, "PBEsol": 0.045, "LAK": 0.019, "PBEsol+SOC": 0.061}, "added_as_percent_of_the_clean": {"r²SCAN": 5, "PBEsol": 6, "LAK": 2, "PBEsol+SOC": 8}, "agreement": "The change is within our margin of 3% in some of the methods.", "in_r²SCAN": {"guest's_neighbours_within_1.25_times_its_shortest_bonds_A": {"Ir": [2.48, 2.51, 2.53, 2.61, 2.62, 2.8, 2.89, 2.93, 3.06, 3.1, 3.11]}, "widening_over_the_clean_boundary_A": 0.0, "grains'_slide_from_the_start_A": 0.31, "largest_change_in_a_distance_under_3.5_A_from_the_start_A": 0.15, "guest's_Bader_charge_e": 0.65}, "notes_on_the_results": {"doubts": ["In r²SCAN and PBEsol and LAK and PBEsol+SOC this cell or the clean one lacks the second, refined self-consistent run, so their difference is less sure."]}}], "the_boundary": {"about": "In r²SCAN, for the clean boundary in the periodic bicrystal. A bond joins atoms within 3.28 Å. An atom is disturbed if its neighbours lie, as a root mean square, over a tenth of the shortest bond from their places in either grain.", "lattice_constants_A": [3.845, 3.845, 3.845], "energy_J_m2": 1.521, "excess_volume_A3_per_A2": 0.28, "repeat's_area_A2": 27.7, "the_boundary's_plane_is": "a glide plane", "disturbed_atoms_per_nm2": 36.2, "net_bonds_missing_per_nm2": 28.9, "shortest_distances_A": {"bicrystal": {"Ir–Ir": 2.52}, "bulk": {"Ir–Ir": 2.72}}}, "structure_at_3.62_guests_per_nm2": {"guest's_place_among_the_atoms_between_counted_from_0": 16, "repeat_in_the_plane_A": [[4.4398, 4.1531, 0.0], [-2.2199, 4.1531, 0.0]], "lower_crystal": {"fills_the_heights_below_A": 3.225, "vectors_A": [[-2.2199, 4.1531, 0.0], [-4.4398, -4.1531, 0.0], [0.0, -2.6698, 0.5138]], "atoms_A": [["Ir", -0.555, 2.83, 6.565]]}, "atoms_between_A": [["Ir", 1.667, 2.242, 3.478], ["Ir", -0.566, 3.719, 4.004], ["Ir", -0.559, 1.056, 4.504], ["Ir", 1.657, 6.687, 5.023], ["Ir", 1.661, 4.023, 5.546], ["Ir", -0.559, 5.502, 6.043], ["Ir", -0.551, 2.837, 6.571], ["Ir", 3.886, 4.325, 7.069], ["Ir", 1.661, 5.79, 7.573], ["Ir", 1.676, 3.125, 8.112], ["Ir", -0.585, 4.604, 8.637], ["Ir", -0.534, 1.947, 9.142], ["Ir", 1.683, 7.559, 9.64], ["Ir", 1.631, 4.904, 10.094], ["Ir", 1.718, 2.238, 10.67], ["Ir", -0.508, 3.75, 11.25], ["Zn", 3.656, 4.904, 11.763], ["Ir", 1.802, 6.593, 12.077], ["Ir", 0.665, 2.266, 13.092], ["Ir", 0.56, 4.819, 13.544], ["Ir", 2.824, 3.389, 14.123], ["Ir", 2.837, 6.064, 14.523], ["Ir", -1.628, 4.6, 15.051], ["Ir", 0.574, 3.11, 15.595], ["Ir", 0.591, 5.776, 16.124], ["Ir", 2.815, 4.298, 16.612], ["Ir", 2.811, 6.966, 17.126], ["Ir", 0.583, 1.334, 17.648], ["Ir", 0.588, 4.008, 18.16], ["Ir", 0.591, 6.675, 18.669], ["Ir", 2.806, 5.191, 19.196], ["Ir", -1.634, 3.703, 19.694], ["Ir", 0.586, 2.217, 20.207], ["Ir", 0.588, 4.893, 20.729], ["Ir", 2.803, 3.41, 21.237], ["Ir", 2.809, 6.084, 21.762]], "upper_crystal": {"fills_the_heights_above_A": 22.011, "vectors_A": [[2.2199, -4.1531, 0.0], [4.4398, 4.1531, 0.0], [0.0, 2.6698, 0.5138]], "atoms_A": [["Ir", 2.81, 2.516, 18.672]]}}, "run_times": ["r²SCAN relaxation between two leads, in our DFT code (64 atoms): 19 s on one H200.", "r²SCAN relaxation of a bicrystal and its third vector, in our DFT code, 2 runs (144 atoms): 160 to 330 s each on 32 vCPUs (AMD EPYC 9755, Intel Xeon).", "r²SCAN relaxation between two leads, in our DFT code, 2 runs (64 to 192 atoms): 232 to 1,118 s each on 32 vCPUs (AMD EPYC 9755, Intel Xeon).", "r²SCAN transmission in our DFT code, in which at least one calculation stopped for want of memory: 1,424 s on 32 vCPUs (Intel Xeon).", "r²SCAN transmission in our DFT code (282 atoms): 507 s on one H100.", "PBEsol transmission in our DFT code, 3 runs (94 to 282 atoms): 611 to 4,288 s each on 32 vCPUs (AMD EPYC, AMD EPYC 9755).", "LAK transmission in our DFT code, in which at least one calculation stopped for want of memory: 728 s on 32 vCPUs (AMD EPYC).", "LAK transmission in our DFT code (282 atoms): 542 s on one H100.", "PBEsol+SOC transmission in our DFT code, 3 runs (94 to 282 atoms): 226 to 2,828 s each on one H100.", "r²SCAN transmission in our DFT code, 2 runs (94 atoms): 954 to 1,528 s each on 32 vCPUs (AMD EPYC, AMD EPYC 9755).", "LAK transmission in our DFT code, 2 runs (94 atoms): 661 to 1,005 s each on 32 vCPUs (AMD EPYC).", "r²SCAN relaxation of a bicrystal and its third vector, in our DFT code, 2 runs (48 atoms): 71 to 131 s each on 16 vCPUs (Intel Xeon, Intel Xeon 6975P-C)."]}